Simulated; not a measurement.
{"formula": "Ca2Cu3Zn4", "space_group": "Fmmm", "property": "relaxed structure and formation energy", "method": {"name": "r²SCAN", "program": "dft", "known_error": "On alloys and other crystals with few anions or none in our tests, it missed measured formation enthalpies by 0.05 eV per atom and volumes by 1.5% on average. Its competing phases and elements may have used any of our builds. Put on one zero, their energies agreed within 0.13 meV per atom in nine of ten, but about one magnetic run in fifty ended in another state."}, "notes": ["A learned potential took the relaxation's first steps, and DFT finished it. No distortion of lower symmetry was looked for, except any that an order of spins or orbitals brings, so the crystal may be unstable against one.", "The hull is built from a list of measured and predicted phases of these elements, in the same method. Most of those were relaxed by a learned potential and then loosely by DFT, which in a few left the potential's cell as it was.", "In our tests the cohesive energies of 22 transition metals missed by 0.4 eV per atom on average, and a compound carries its elements' errors in proportion.", "The states at the Fermi level are averaged over about 0.1 eV.", "A label such as Cu1 counts that element's sites, in the structure's order.", "The formation energy is relative to fcc Ca, fcc Cu and hcp Zn.", "Our list of phases has no other structure of this formula, so none was compared."], "structure": {"cell": {"a": 5.093, "b": 9.103, "c": 13.107}, "sites": [["Ca", "8i", 0, 0, 0.3663], ["Cu", "4a", 0, 0, 0], ["Cu", "8e", 0.25, 0.25, 0], ["Zn", "16m", 0, 0.1708, 0.1608]], "relaxed_in": "r²SCAN", "before_relaxation": {"source": "a calculated one from the Alexandria database", "space_group": "Fmmm", "cell": {"a": 5.178, "b": 9.181, "c": 13.305}, "sites": [["Ca", "8i", 0, 0, 0.3675], ["Cu", "4a", 0, 0, 0], ["Cu", "8e", 0.25, 0.25, 0], ["Zn", "16m", 0, 0.1689, 0.1615]]}}, "values": {"formation_energy_eV_per_atom": -0.167, "energy_above_hull_meV_per_atom": 72, "cohesive_energy_eV_per_atom": 2.58, "band_gap_eV": 0.0, "states_at_fermi_level_per_eV_per_atom": 0.4, "unenhanced_sommerfeld_coefficient_mJ_per_K2_per_mol_of_atoms": 0.93, "density_g_per_cm3": 5.82, "volume_Å3_per_atom": 16.88, "magnetic_order": "none", "dimensions_of_bonding": 3, "is_polar": false, "nearest_neighbours_Å": {"Cu–Cu": 2.55, "Cu–Zn": 2.57, "Ca–Zn": 3.0}, "neighbours": {"Ca": "8 Zn (4 at 3.00, 2 at 3.02 and 2 at 3.11 Å), 6 Cu (2 at 3.09 and 4 at 3.14 Å) and 1 Ca at 3.50 Å", "Cu1": "4 Cu at 2.61 Å, 4 Zn at 2.62 Å and 4 Ca at 3.09 Å [icosahedron]", "Cu2": "4 Cu (2 at 2.55 and 2 at 2.61 Å), 4 Zn at 2.57 Å and 4 Ca at 3.14 Å [icosahedron]", "Zn": "3 Cu (2 at 2.57 and 1 at 2.62 Å), 4 Zn (1 at 2.75, 2 at 2.93 and 1 at 3.11 Å) and 4 Ca (2 at 3.00, 1 at 3.02 and 1 at 3.11 Å)"}, "lowest_mixture_of_other_formulas": [{"formula": "CaZn2", "space_group": "Imma", "share_of_atoms": 0.333, "formation_energy_eV_per_atom": -0.318, "structure_is_from": "the Materials Project"}, {"formula": "Ca2Cu5Zn5", "space_group": "Pmmm", "share_of_atoms": 0.333, "formation_energy_eV_per_atom": -0.22, "structure_is_from": "Alexandria"}, {"formula": "Ca2Cu7Zn3", "space_group": "P2/m", "share_of_atoms": 0.333, "formation_energy_eV_per_atom": -0.181, "structure_is_by_analogy": true}], "energy_above_that_mixture_meV_per_atom": 72}, "notes_on_the_results": {"notes": ["No lower state came from starting with parallel or opposed spins."]}, "run_times": {"relaxation_and_ground_state": ["The learned potential PET-MAD, first guess at the structure, which DFT may not use (9 atoms): 19 s on 4 vCPUs (AMD EPYC).", "r²SCAN single point, 7 runs (9 atoms): from 11 s (75 k-points, spin-polarised) to 22 s (675 k-points) on 4 vCPUs (AMD EPYC), summing to 1.9 min.", "r²SCAN single point, 4 runs (spin-polarised, light settings): from 9 s (9 atoms, 240 k-points) to 14 s (18 atoms, 120 k-points) on 16 vCPUs (AMD EPYC), summing to 46 s.", "r²SCAN relaxation, 2 runs (9 atoms): 12 s (240 k-points, 6 steps) and 12 s (675 k-points, 5 steps) on 16 vCPUs (AMD EPYC).", "r²SCAN single point with band energies (9 atoms, 324 k-points, bands at 282 k-points): 13 s on 16 vCPUs (AMD EPYC).", "Together these used 31 vCPU-minutes."]}}